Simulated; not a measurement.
{"formula": "CeRhAsN", "space_group": "P4/nmm", "property": "optical response and colour of a metal", "method": {"name": "r²SCAN", "program": "our DFT code", "known_error": "In our tests on 21 metals, its reflectance near 633 nm missed the measured one by 4 percentage points in the median, but by 19 to 28 in copper, TiN and AuAl₂, and in an earlier test by 38 in VN."}, "notes": ["The spectrum is that of independent particles, without local fields or spin–orbit coupling. The free electrons' damping isn't calculated, but taken as 0.1 eV. The transitions between bands are smeared by 0.1 eV, and their lifetimes, which would smooth peaks and dips, are left out.", "A reflectance is a flat surface's at normal incidence, and the colour is that of its mirror reflection in daylight. They and ε are means over polarisations. The film is free-standing and has that mean ε, and the sunlight is AM1.5G. The sphere is far smaller than the wavelength, and a value for a range is a mean over photon energy. The dip is the lowest clear local minimum from 390 to 750 nm, and its place is only rough.", "Correlation, which makes the electrons of a narrow f band heavier, is left out, so the real plasma energies are probably lower. r²SCAN misplaces the f levels of Ce, so the transitions from or to them are unreliable.", "The lowest plasmon is taken as the first energy at which ε₁ rises through zero with an ε₂ under 2, or under 5 if that zero is sharp. The strongest peak of energy loss can lie far higher. Over 8 eV ε₁ often grazes zero, so the plasmon can be many eV wide, and another zero could have counted. Its energy hasn't been tested against measurement.", "The remaining notes are on the crystal's structure and ground state.", "r²SCAN leaves the 4f electron of trivalent Ce at the Fermi level, which can make an insulator a metal. A partly filled 4f shell has several states in r²SCAN, and a calculation can end in one that is up to 0.1 eV per atom above the lowest."], "values": {"unscreened_plasma_energy_of_free_electrons_eV": 2.49, "least_unscreened_plasma_energy_over_polarisations_eV": 0.75, "polarisation_of_plasmon_and_onset": "across c", "lowest_plasmon_eV": 15.11, "interband_onset_eV": null, "reflectance_percent": {"450 nm": 38, "550 nm": 47, "633 nm": 47, "650 nm": 46}, "permittivity_at_633_nm": {"ε1": 8.1, "ε2": 18}, "dip_in_reflectance": {"wavelength_nm": 460, "reflectance_percent": 38}, "interband_ε2": {"0.5 eV": 18, "0.75 eV": 16, "1 eV": 13, "1.25 eV": 17, "1.5 eV": 18, "2 eV": 18, "3 eV": 12, "5 eV": 5.7}, "colour_CIELAB": {"L*": 74, "a*": -1, "b*": 9, "C*": 9}, "sunlight_absorbed_by_an_opaque_piece_percent": 54, "daylight_through_a_10_nm_film_percent": 28, "width_of_hyperbolic_range_eV": 0.02, "absorption_of_a_small_sphere_in_water_um2_per_um3": {"400 to 700 nm": 14, "700 to 1350 nm": 4.5}, "mean_interband_ε2_from_800_to_2500_nm": 16}, "structure": {"origin_choice": 2, "cell": {"a": 4.024, "c": 8.484}, "sites": [["Ce", "2c", 0.25, 0.25, 0.372], ["Rh", "2a", 0.75, 0.25, 0], ["As", "2c", 0.25, 0.25, 0.8379], ["N", "2b", 0.75, 0.25, 0.5]], "relaxed_in": "r²SCAN", "starting_structure": "a calculated one from the Alexandria database"}, "ground_state": {"method": "r²SCAN", "program": "our DFT code", "energy_above_hull_meV_per_atom": 0, "magnetic_order": "none"}, "repeats": [{"of": "a metal's optical spectrum", "report": ["Where the record gives no value, any figure that this repeat has for it isn't a value either.", "Optical spectrum by independent particles, in VASP with r²SCAN, on the structure that r²SCAN relaxed in our DFT code, without local fields or spin–orbit coupling. It takes from our DFT code what the highest bands add to ε₁. The free electrons' damping isn't calculated, but taken as 0.1 eV. VASP smears the transitions by 0.24 eV, against 0.1 in our DFT code, so more of the lowest ones' absorption can show at 0.5 eV.", "The free electrons' plasma energy is 2.40 eV (2.9 across c and 0.7 along c). The plasmon is given for light polarised across c, where the crystal conducts best. That polarisation's ε₁ first rises through zero at 0.61 eV, but with an ε₂ of 22 that is too damped to count as a plasmon. The lowest zero that is sharp, or has little loss, is the plasmon at 15.98 eV.", "The transitions between bands give a mean ε₂ of 19 at 0.5 eV, 14 at 1 eV, 18 at 2 eV, 12 at 3 eV and 5.7 at 5 eV. Up to 8 eV, it has a peak of 18 at 1.8 eV. For light polarised across c, their ε₂ is already over 1 at 0.3 eV, the lowest energy that is looked at, so no onset is given. A clear window, in which it stays under 1 just above the plasmon, is looked for only where the plasmon lies under 5 eV.", "At 633 nm (1.96 eV) the mean ε is 7.2 + 18i, which carries no surface plasmon at this wavelength, so that the quality −ε₁/ε₂ counts as 0, and a flat surface reflects 48%, as a mean over polarisations. By axis it reflects 50% across c and 43% along c, a contrast of 6 points by the unrounded values.", "It reflects 39% at 450 nm, 47% at 550 nm and 47% at 650 nm. In daylight that is a lightness L* of 74, with a* = −1 (red is positive and green negative) and b* = 8 (yellow is positive and blue negative), for a chroma of 8.", "An opaque piece absorbs 55% of sunlight (AM1.5G), and a free film 10 nm thick, with its ε averaged over directions, would pass 28% of daylight.", "A sphere of it in water, far smaller than the wavelength, has a cross-section for absorption, in μm² for each μm³, of 14 from 400 to 700 nm and 4.5 from 700 to 1350 nm, as means over photon energy. Between 0.5 and 5 eV its most prominent peak is at 4.90 eV, where it is 70 and ε is −1.1 + 4.9i for the polarisation that absorbs most. The sphere's plasmon needs ε₁ near −3.5 and a small ε₂.", "From 800 to 2500 nm the transitions between bands give a mean ε₂ of 16. Within that range their ε₂ is 19 at 0.5 eV, 16 at 0.75 eV, 14 at 1 eV, 15 at 1.25 eV and 18 at 1.5 eV.", "From 3.66 eV to 5.12 eV, ε₁ is negative for one polarisation and positive for another, and that is the widest of several such stretches. But to count as hyperbolic it has to be larger in size than ε₂ in both, and no such range is 0.05 eV wide. Within that stretch it comes nearest at 4.56 eV, where ε is −2.6 + 6.7i across c and 5.8 + 7.1i along c.", "These values are from the mean of the spectra on several k-meshes, whose plasma energies are 2.4, 2.4 and 2.4 eV."]}], "notes_on_the_results": {"notes": ["The free electrons' plasma energy is 2.49 eV (3.0 across c and 0.8 along c). The plasmon is given for light polarised across c, where the crystal conducts best. That polarisation's ε₁ first rises through zero at 0.62 eV, but with an ε₂ of 20 that is too damped to count as a plasmon. The lowest zero that is sharp, or has little loss, is the plasmon at 15.11 eV.", "Up to 8 eV, the mean ε₂ of the transitions between bands has local peaks of 18 at 0.6 eV, 18 at 1.5 eV and 13 at 3.5 eV. For light polarised across c, the ε₂ of the transitions between bands is already over 1 at 0.3 eV, the lowest energy that is looked at, so no onset is given. A clear window, in which it stays under 1 just above the plasmon, is looked for only where the plasmon lies under 5 eV.", "At 633 nm, depending on the polarisation, it reflects 48% across c and 43% along c, a contrast of 6 points by the unrounded values.", "Between 0.5 and 5 eV, a small sphere of it in water absorbs with its most prominent peak at 4.88 eV, where its cross-section for each volume is 70 μm² per μm³ and ε is −1.0 + 4.8i for the polarisation that absorbs most. The sphere's plasmon needs ε₁ near −3.5 and a small ε₂.", "From 3.65 eV to 5.11 eV, ε₁ is negative for one polarisation and positive for another, and that is the widest of several such stretches. But to count as hyperbolic it has to be larger in size than ε₂ in both, and no such range is 0.05 eV wide. Within that stretch it comes nearest at 4.52 eV, where ε is −3.0 + 6.7i across c and 6.9 + 6.3i along c."]}, "run_times": {"this_property": ["Our DFT code, r²SCAN single point with independent-particle optics (8 atoms, 432 k-points, 126 bands, k·p interpolation between the k-points): 2.1 min on 4 vCPUs (Intel Xeon)."]}}